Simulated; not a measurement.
{"formula": "V2MoSiO6", "space_group": "P1", "property": "electric field gradients and quadrupole couplings", "method": {"name": "r²SCAN+U (U = 1 eV on V and 2.7 eV on Mo)", "program": "our DFT code", "known_error": "In our tests on 74 crystals, none a known magnet or with a U, 83 quadrupole couplings lay typically 10% from the measured ones, but small ones can be far off, and in four salts with nearly degenerate d orbitals Fe's Mössbauer splittings were mostly 1.6 to 3 times too large."}, "notes": ["The gradients are for atoms at rest. Vzz is the tensor's principal value of largest size. A coupling is the size of eQVzz/h, for the isotope's tabulated quadrupole moment Q (Stone, IAEA, INDC(NDS)-0833, 2021). A site's number counts its element's sites in the structure's order.", "The gradients are those of the magnetic state, whose order, uneven filling of the orbitals or slight distortion can give a site a gradient or an asymmetry that the structure's symmetry forbids. Where it makes a site's atoms differ, the largest is given. An NQR line leaves out the hyperfine field of that order, which would split it.", "The remaining notes are on the crystal's structure and ground state.", "In r²SCAN+U, our DFT code puts Mo₂O₃, of which our lists have no measured sample, 0.2 eV per Mo below a mixture of Mo and MoO₂, with the metal at its fitted energy. VASP, whose U acts on other orbitals, puts it 0.1 eV above. So the energy of a reaction in which trivalent Mo changes its valence is unsure by a few tenths of an eV per Mo, which can bear on the energy above the hull.", "The gap in r²SCAN+U may be too narrow, but a U on Mo or W can also open a gap in a crystal that is really a metal.", "r²SCAN+U can choose the wrong magnetic order, or give one to a crystal that really has none."], "caution": "Some of these results are doubtful; see the notes after them.", "structure": {"cell": {"a": 4.942, "b": 4.96, "c": 5.446, "alpha": 90.57, "beta": 116.69, "gamma": 118.88}, "sites": [["V", "1a", 0, 0, 0], ["V", "1a", 0.0035, 0.5105, 0.5127], ["Mo", "1a", 0.3901, 0.6945, 0.0889], ["Si", "1a", 0.3893, 0.1927, 0.5858], ["O", "1a", 0.2149, 0.3947, 0.3304], ["O", "1a", 0.2258, 0.286, 0.7771], ["O", "1a", 0.4897, 0.9409, 0.7787], ["O", "1a", 0.5035, 0.1057, 0.3319], ["O", "1a", 0.8311, 0.5415, 0.7751], ["O", "1a", 0.9332, 0.8231, 0.3318]], "relaxed_in": "r²SCAN+U (U = 1 eV on V and 2.7 eV on Mo)", "starting_structure": "a calculated one from the Alexandria database"}, "values": {"sites": {"V1": {"Vzz_1e21_V_per_m2": -1.12, "asymmetry": 0.54, "Vzz_axis": "at 18° to its shortest bond (to O)", "isotope": "51V", "quadrupole_coupling_size_MHz": 1.4, "highest_NQR_line_MHz": 0.291}, "V2": {"Vzz_1e21_V_per_m2": -7.42, "asymmetry": 0.63, "Vzz_axis": "towards a neighbouring O", "isotope": "51V", "quadrupole_coupling_size_MHz": 9.33, "highest_NQR_line_MHz": 1.91}, "Mo": {"Vzz_1e21_V_per_m2": -2.74, "asymmetry": 0.59, "isotope": "95Mo", "quadrupole_coupling_size_MHz": 1.46, "highest_NQR_line_MHz": 0.413}, "Si": {"Vzz_1e21_V_per_m2": 0.94, "asymmetry": 0.85}, "O1": {"Vzz_1e21_V_per_m2": 5.06, "asymmetry": 0.89, "isotope": "17O", "quadrupole_coupling_size_MHz": 3.13, "highest_NQR_line_MHz": 0.844}, "O2": {"Vzz_1e21_V_per_m2": 5.88, "asymmetry": 0.59, "isotope": "17O", "quadrupole_coupling_size_MHz": 3.64, "highest_NQR_line_MHz": 1.03}, "O3": {"Vzz_1e21_V_per_m2": 6.08, "asymmetry": 0.67, "isotope": "17O", "quadrupole_coupling_size_MHz": 3.76, "highest_NQR_line_MHz": 1.05}, "O4": {"Vzz_1e21_V_per_m2": 4.81, "asymmetry": 0.85, "isotope": "17O", "quadrupole_coupling_size_MHz": 2.97, "highest_NQR_line_MHz": 0.806}, "O5": {"Vzz_1e21_V_per_m2": 5.54, "asymmetry": 0.61, "isotope": "17O", "quadrupole_coupling_size_MHz": 3.43, "highest_NQR_line_MHz": 0.967}, "O6": {"Vzz_1e21_V_per_m2": 3.89, "asymmetry": 0.73, "isotope": "17O", "quadrupole_coupling_size_MHz": 2.41, "highest_NQR_line_MHz": 0.667}}}, "ground_state": {"method": "r²SCAN+U", "program": "our DFT code", "energy_above_hull_meV_per_atom": 107, "magnetic_order": "ferrimagnetic"}, "notes_on_the_results": {"notes": ["By Löwdin's projections, V1's d orbitals hold 3.56 electrons, and dxy + dx²−y² − (dxz + dyz)/2 − dz² is +0.03, with z along the axis of Vzz; V2's d orbitals hold 3.31 electrons, and dxy + dx²−y² − (dxz + dyz)/2 − dz² is −0.66, with z along the axis of Vzz. These counts move charge from anions to cations, so they compare only between sites with like neighbours, and to about 0.03 electron. A positive imbalance makes Vzz more positive, but uneven p orbitals, which aren't counted, often outweigh it.", "Where the asymmetry is near 1, Vzz's sign and axis say little.", "The remaining notes are on the crystal's structure and ground state.", "The lowest calculated mixture of competing phases rests on the fitted energy of Mo, with which that metal's compounds are usually off by 0.1 eV for each of its atoms, and seldom by over 0.3. Alloys and other metal-rich compounds of Mo are left out in r²SCAN+U, and one of them might lower the mixture.", "The electrons with a U may settle in several states, and this is the lowest that a search found in this cell."]}, "run_times": {"this_property": ["Our DFT code, r²SCAN+U single point with electric field gradients (10 atoms, 448 k-points, spin-polarised): 60 s on 16 vCPUs (AMD EPYC).", "Our DFT code, r²SCAN+U single point (10 atoms, 448 k-points, spin-polarised): 67 s on 16 vCPUs (AMD EPYC).", "Together these used 34 vCPU-minutes."]}}